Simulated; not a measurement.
{"reaction": "P(CF3)3 → P(CF3)2 + CF3", "what": "Loss of CF3 from tris(trifluoromethyl)phosphine as a radical, in the gas", "ligands": {"CF3": "trifluoromethyl"}, "about": "Each species is calculated as one uncharged molecule in vacuum, in its lowest form found, whatever its form in a real solid, liquid or vapour. Molecules are chosen to fill series, and some have never been made.", "series": ["Loss of CF3 from M(CF3)3 as a radical, in the gas", "Loss of X from PX3 as a radical, in the gas", "Loss of CF3 from P(CF3)Z2 as a radical, in the gas"], "method": {"program": "The DFT code, in Gaussian basis sets, with all electrons and scalar relativity (X2C).", "structures": "Shapes, conformers and spins were searched with the learned potential OrbMol-v2. The lowest few of each spin were then relaxed in PBE0-D3(BJ), which also gave the harmonic vibrations. That used x2c-TZVPPall on C and H, and the energies' basis on other atoms.", "energies": "Single points on those structures, each with a search for lower electronic states, in x2c-TZVPPall (quadruple zeta from K on) with added diffuse functions, and with no counterpoise correction. Open shells are unrestricted, and so is a singlet where that lowers it. Each species has the spin that is lowest in ωB97M-V, which is the main method. ωB97M(2) is a double hybrid.", "CCSD(T)": "On restricted Hartree–Fock orbitals, in x2c-TZVPPall, plus MP2's change on going to x2c-QZVPPall with added diffuse functions. Hf to Hg instead have cc-pwCVTZ-PP and cc-pwCVQZ-PP, with core potentials. The valence is correlated, with any shells just under it, and the rest is frozen. It isn't extrapolated to a complete basis.", "thermal_terms": "An ideal gas at 1 bar, of rigid rotors with PBE0-D3(BJ)'s unscaled harmonic vibrations. The entropy of modes under about 100 cm⁻¹ is damped by Grimme's formula. Only one conformer counts, so entropies and free energies of floppy molecules are rough. All the methods share these terms, and the spin–orbit shift.", "charges_and_bond_orders": "Intrinsic charges and spin populations come from the DFT code's own form of intrinsic atomic orbitals, and bond orders are Wiberg–Mayer indices in similar orbitals.", "spin_orbit_coupling": "Only degenerate radicals' first-order lowering is counted, from their PBE0 orbitals, or for a free atom from the DFT code's built-in PBE atom."}, "check_against_measurements": "On 36 measured main-group bond enthalpies (nearly all to H, halogens or alkyls, and none of them to Ga or In), ωB97M-V is off by a mean of 10 kJ/mol (3.1%), and passes the marks that were set beforehand. Its changes between like molecules are 18% off, and 40 of the 40 clear ones have the right sign. The other methods' mean errors are PBE0-D3(BJ) 4.7% on 39, r²SCAN-D4 5.4% on 39, ωB97M(2) 3.3%, CCSD(T) 3.3% on 38. Cases that the two ωB97M functionals were probably fitted to don't count for those.", "check_of_the_search": "Of 139 random reactions that were searched again, with 2.5 times the effort and other random starts, 0 of 263 species and 2 of 32 saddles came out over 4 kJ/mol lower. The largest fall in a barrier was 41 kJ/mol (13%). The reaction enthalpies moved by a mean of 0.1 kJ/mol (0.04%). That leaves out 1 whose repeat hadn't ended.", "products_less_reactants": {"enthalpy_at_298_K_kJ_per_mol": {"ωB97M-V": 297.4, "PBE0-D3(BJ)": 270.4, "r²SCAN-D4": 265.7, "ωB97M(2)": 294.3, "CCSD(T)": 286.7}, "agreement": "The 5 values agree on its sign. They span 32 kJ/mol, or 11% of ωB97M-V's.", "its_parts_kJ_per_mol": {"ωB97M-V electronic energy": 304.9, "spin–orbit shift": 0.0, "PBE0-D3(BJ) zero-point energy": -8.8, "heating to 298 K": 1.3}, "PBE0-D3(BJ)_entropy_at_298_K_J_per_mol_K": 200, "ωB97M-V_Gibbs_energy_at_1_bar_kJ_per_mol": {"298 K": 238, "500 K": 196, "700 K": 155}, "D3(BJ)_dispersion's_part_of_PBE0's_value_kJ_per_mol": 10.1}, "the_broken_bond_in_PBE0-D3(BJ)": {"ligand": "CF3", "distances_Å": {"P–C": 1.899}, "bond_order": 0.89, "relaxed_force_constant_N_per_m": 246, "ligand's_intrinsic_charge_e": -0.14, "ligand's_Bader_charge_e": -0.49, "electronic_energy_to_part_the_unrelaxed_fragments_kJ_per_mol": 292, "their_relaxation_afterwards_kJ_per_mol": {"the rest": -4, "the ligand": -10}}, "ceilings_on_the_rate": {"method": "A rough ceiling, as no path was searched: the equilibrium constant, times the rate at which the two products would rejoin if every collision of hard spheres 5 Å across did so, and at most kT/h. A barrier to rejoining, a change of spin or the need to line up makes the real rate lower, perhaps by powers of ten. It's the forward rate alone, in the high-pressure limit, so a small molecule at a reactor's pressure can be far slower, and a surface far faster. The rates aren't checked against measurements, and an error of 10 kJ/mol changes one 8-fold at 300 °C. The methods share their entropies, whose error can be tenfold too, and isn't in the spread.", "200 °C": {"log10_of_the_rate_per_s": {"ωB97M-V": -12.5, "PBE0-D3(BJ)": -9.5, "r²SCAN-D4": -9.0, "ωB97M(2)": -12.2, "CCSD(T)": -11.3}, "spread_across_methods_in_powers_of_ten": 3.5, "in_ωB97M-V": {"set_by": "the products' parting", "ΔH_kJ_per_mol": 295, "log10_of_the_prefactor_of_exp(−ΔH/RT)_per_s": 20.1}}, "300 °C": {"log10_of_the_rate_per_s": {"ωB97M-V": -6.8, "PBE0-D3(BJ)": -4.3, "r²SCAN-D4": -3.9, "ωB97M(2)": -6.5, "CCSD(T)": -5.8}, "spread_across_methods_in_powers_of_ten": 2.9, "in_ωB97M-V": {"set_by": "the products' parting", "ΔH_kJ_per_mol": 294, "log10_of_the_prefactor_of_exp(−ΔH/RT)_per_s": 20.0}}, "400 °C": {"log10_of_the_rate_per_s": {"ωB97M-V": -2.8, "PBE0-D3(BJ)": -0.7, "r²SCAN-D4": -0.3, "ωB97M(2)": -2.6, "CCSD(T)": -2.0}, "spread_across_methods_in_powers_of_ten": 2.5, "in_ωB97M-V": {"set_by": "the products' parting", "ΔH_kJ_per_mol": 293, "log10_of_the_prefactor_of_exp(−ΔH/RT)_per_s": 19.9}}}, "species": [{"species": "P(CF3)3", "name": "tris(trifluoromethyl)phosphine", "formula": "C3F9P", "spin": "singlet", "starts_relaxed": {"by the learned potential": 16, "by DFT, until clearly higher": 3}, "in_PBE0-D3(BJ)": {"bonds_to_the_centre": [{"ligand": "CF3", "count": 3, "distances_Å": {"P–C": 1.899}, "bond_order": 0.89, "relaxed_force_constant_N_per_m": 246, "ligand's_intrinsic_charge_e": -0.14}], "angles_degrees": {"C–P–C": [98]}, "centre's_charge_e": {"intrinsic": 0.42, "Bader": 1.47}, "dipole_moment_D": 0.83, "highest_filled_level_eV": -9.24, "orbital_gap_eV": 8.1, "zero_point_energy_kJ_per_mol": 117.5, "entropy_at_298_K_J_per_mol_K": 453, "strongest_harmonic_infrared_bands_[cm⁻¹,km/mol]": [[1135, 533], [1175, 445], [1197, 50], [1207, 542], [1249, 503]], "atoms_Å": "P 0.000 0.000 0.000; F -2.302 1.165 -0.566; C -1.882 -0.062 -0.245; F -2.327 -0.906 -1.168; F -2.441 -0.401 0.919; F -0.315 -2.540 0.651; C 0.375 -1.844 -0.257; F 1.676 -2.039 -0.030; F 0.094 -2.338 -1.456; F 0.379 1.956 -1.731; C 0.484 0.625 -1.726; F 1.765 0.309 -1.941; F -0.232 0.159 -2.742"}}, {"species": "P(CF3)2", "name": "bis(trifluoromethyl)phosphorus", "formula": "C2F6P", "spin": "doublet", "⟨S²⟩_in_ωB97M-V": 0.753, "starts_relaxed": {"by the learned potential": 16, "by DFT, until clearly higher": 3}, "in_PBE0-D3(BJ)": {"bonds_to_the_centre": [{"ligand": "CF3", "count": 2, "distances_Å": {"P–C": 1.895}, "bond_order": 0.92, "relaxed_force_constant_N_per_m": 247, "ligand's_intrinsic_charge_e": -0.16}], "angles_degrees": {"C–P–C": [97]}, "centre's_charge_e": {"intrinsic": 0.32, "Bader": 1.06}, "centre's_intrinsic_spin_population": 0.98, "dipole_moment_D": 1.24, "highest_filled_level_eV": -8.38, "orbital_gap_eV": 4.1, "zero_point_energy_kJ_per_mol": 76.4, "entropy_at_298_K_J_per_mol_K": 389, "strongest_harmonic_infrared_bands_[cm⁻¹,km/mol]": [[445, 19], [1135, 356], [1145, 266], [1178, 478], [1216, 367]], "atoms_Å": "P 0.000 0.000 0.000; F -0.019 -1.659 -2.156; C 0.078 -0.363 -1.858; F -0.871 0.286 -2.536; F 1.263 0.070 -2.308; F -1.957 -0.729 1.602; C -1.547 -1.031 0.363; F -2.561 -0.789 -0.468; F -1.296 -2.342 0.333"}}, {"species": "CF3", "name": "trifluoromethyl radical", "formula": "CF3", "smiles": "F[C](F)F", "spin": "doublet", "⟨S²⟩_in_ωB97M-V": 0.752}], "run_times": ["search over shapes, conformers and spins, with the learned potential OrbMol-v2, 3 runs (4 to 13 atoms): 13 to 28 s each on 4 vCPUs (AMD EPYC).", "PBE0-D3(BJ) relaxations and vibrations, in the DFT code (13 atoms): 180 s on 8 vCPUs (AMD EPYC).", "single points in four functionals, with PBE0's charges and bond orders, in the DFT code (13 atoms): 98 s on 8 vCPUs (AMD EPYC).", "PBE0-D3(BJ) relaxations and vibrations, in the DFT code, 2 runs (4 to 9 atoms): 25 to 274 s each on 4 vCPUs (AMD EPYC).", "single points in four functionals, with PBE0's charges and bond orders, in the DFT code, 2 runs (4 to 9 atoms): 10 to 73 s each on 4 vCPUs (AMD EPYC).", "CCSD(T) in a triple-zeta basis, and MP2 in a quadruple-zeta one, in the DFT code, 2 runs (9 to 13 atoms): 922 to 1,211 s each on 16 vCPUs (AMD EPYC, Intel Xeon).", "CCSD(T) in a triple-zeta basis, and MP2 in a quadruple-zeta one, in the DFT code (4 atoms): 17 s on 4 vCPUs (AMD EPYC).", "PBE0-D3(BJ) single points of the two unrelaxed fragments, in the DFT code (9 atoms): 8 s on 4 vCPUs (AMD EPYC)."]}